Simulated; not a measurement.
{"formula": "Na2Np2O7", "space_group": "P2_1/c", "property": "magnetic ordering temperature, exchange couplings and magnons", "method": {"name": "r²SCAN+U (U = 1 eV on Np) fit to collinear orders' energies, with a classical Monte Carlo", "program": "The DFT code and UppASD 6.0.2", "known_error": "Our tests had too few crystals with such spins to give its error."}, "notes": ["These values belong to the calculated collinear order, which may well not be the real one, and another order would have others.", "The couplings are from the energies of collinear orders, with the relaxed crystal held. 23 runs were made, in cells of up to 44 atoms. The k-meshes have 16 to 36 points.", "The Curie–Weiss temperature is much rougher than an ordering temperature, and can have the wrong sign where couplings compete.", "With the same couplings, quantum spins S would have mean-field and Curie–Weiss temperatures (S + 1)/S times as large as these classical ones.", "With a U the couplings and magnons may still be too strong. Classical spins order too low, which can hide that in the temperature.", "The remaining notes are on the crystal's structure and ground state.", "The ground state's moments on neptunium are the spins alone, without the orbital moments that spin–orbit coupling brings. The real moments on neptunium, and their order, may be quite different, or they may vanish.", "With spin–orbit coupling a gap in r²SCAN+U is usually too narrow, so it needn't be nearer the real one than the gap without.", "r²SCAN+U can choose the wrong magnetic order, or give one to a crystal that really has none."], "caution": "Some of these results are doubtful; see the notes after them.", "values": {"neel_temperature_K": null}, "structure": {"cell": {"a": 6.293, "b": 7.844, "c": 6.906, "beta": 111.86}, "sites": [["Na", "4e", 0.497, 0.1203, 0.7628], ["Np", "4e", 0.0035, 0.1227, 0.2759], ["O", "2a", 0, 0, 0], ["O", "4e", 0.0268, 0.1385, 0.615], ["O", "4e", 0.3116, 0.6364, 0.3287], ["O", "4e", 0.3159, 0.1138, 0.3806]], "relaxed_in": "r²SCAN+U (U = 1 eV on Np)", "starting_structure": "a guess, made by putting other elements into another crystal's structure, and relaxing or resizing it with learned potentials"}, "ground_state": {"method": "r²SCAN+U", "program": "dft", "energy_above_hull_meV_per_atom": 5, "magnetic_order": "antiferromagnetic"}, "notes_on_the_results": {"notes": ["Because of the f moments of Np, none of the figures below is given as a value.", "They are fitted to E = −Σ J e·e over pairs of unit vectors, so a positive J favours parallel spins. There are 14 couplings, out to 7.4 Å, which take in those of longer bonds. Of the couplings, 3 are too small to tell from none, and taken as none. The fit misses the energies by 0.01 meV per spin, where those energies span 4.3 meV per spin. The spins are Np 1.0 μB, by the orders' net moments. Spin–orbit coupling is left out, and the functional describes the f moments of Np badly, so what follows may be far from the truth.", "The chief couplings in meV, each with the first atom's number of such neighbours and how their spins lie: Np–Np −1.39 (1 at 3.66 Å, opposed), −0.35 (2 at 3.94 Å, opposed), −0.13 (2 at 3.99 Å, parallel), −2.02 (1 at 4.25 Å, opposed), −0.04 (1 at 6.16 Å, opposed), −0.02 (2 at 6.27 Å, parallel), −0.01 (2 at 6.29 Å, parallel), −0.03 (1 at 6.69 Å, opposed), −0.07 (2 at 6.79 Å, parallel), +0.03 (2 at 6.91 Å, parallel), −0.06 (1 at 7.03 Å, opposed).", "All of one atom's couplings add up to: Np +3.85 meV. In such a sum each counts as positive where it favours this order. In the model, parallel spins lie 4.3 meV per spin above this order, with the structure held.", "Cooled in UppASD, the model ends in another collinear order, 0.03 meV per spin below this order. That gain is 1.5% of the cooled state's energy. In that state the Np–Np pairs at 6.16 Å that are opposed in this order have a mean cosine of +1.00, and the Np–Np pairs at 6.27 Å that are parallel in this order have a mean cosine of −1.00.", "In a classical Monte Carlo (UppASD) the cooled state orders at 5.8 K, against 15 K in mean field. That state isn't the collinear order that was calculated. In one direction its order has next to no stiffness, since its layers or chains are hardly coupled or since couplings cancel, and a lone layer or chain of such spins never quite orders. So the Monte Carlo's figure is only an estimate: the temperature at which the order spreads across the finite sample that was simulated, or across one of its layers. Whether and where the real crystal orders would depend on its anisotropy and on quantum fluctuations, which are left out. The Curie–Weiss temperature is −18 K for these classical spins.", "The remaining notes are on the crystal's structure and ground state.", "The crystal lies 5 meV per atom above another structure of this formula, one built by analogy with a form of Na₂U₂O₇, in space group C2/m."]}, "run_times": {"this_property": ["r²SCAN+U single point, 3 runs (22 atoms, 36 k-points, spin-polarised): 2.5 to 3.9 min each on 4 vCPUs (Intel Xeon), summing to 10 min.", "r²SCAN+U single point, 20 runs (spin-polarised): from 30 s (22 atoms, 36 k-points) to 3.3 min (44 atoms, 24 k-points) on 16 vCPUs, summing to 36 min.", "UppASD, classical Heisenberg Monte Carlo temperature scan with the model's ground state (4 spins and 34 couplings per cell, supercells of some thousands of spins): 55 s on 16 vCPUs (AMD EPYC).", "Together these used 10 vCPU-hours."]}}